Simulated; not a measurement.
{"formula": "Sr2LaYSe4", "space_group": "P2/m", "property": "Bader charges", "method": {"name": "r²SCAN+rVV10, with Bader's analysis of the density", "program": "our DFT code", "known_error": "In our tests on over 100 crystals, our DFT code's and VASP's mean charges of an element differed by 0.01 e in the median, and by about 0.3 e at most, in perchlorates, where our DFT code's match a calculation with all the electrons."}, "notes": ["A Bader charge is not an oxidation state: in a salt it's usually smaller, and in an alloy it also counts how the atoms share the space.", "Our own script averages the atoms' charges, and gives any maximum of the density on a bond between two like atoms of a non-metal or metalloid to those atoms.", "Electrons between the atoms, as in an electride, count as an atom's unless the density has a maximum there."], "values": {"mean_charges_e": {"Sr": 1.42, "La": 1.6, "Y": 1.79, "Se": -1.55}, "mean_basin_volumes_Å3": {"Sr": 19.2, "La": 23.2, "Y": 16.8, "Se": 35.9}}, "structure": {"cell": {"a": 7.377, "b": 4.249, "c": 7.488, "beta": 109.04}, "sites": [["Sr", "1a", 0, 0, 0], ["Sr", "1e", 0.5, 0.5, 0], ["La", "1f", 0, 0.5, 0.5], ["Y", "1g", 0.5, 0, 0.5], ["Se", "2m", 0.2567, 0, 0.7421], ["Se", "2n", 0.2636, 0.5, 0.2642]], "relaxed_in": "r²SCAN+rVV10", "starting_structure": "a calculated one from the Alexandria database"}, "ground_state": {"method": "r²SCAN+rVV10", "program": "our DFT code", "energy_above_hull_meV_per_atom": 47, "magnetic_order": "none"}, "run_times": {"this_property": ["Our DFT code, r²SCAN+rVV10 single point with Bader charges (8 atoms, 384 k-points): 19 s on 16 vCPUs (AMD EPYC)."]}}